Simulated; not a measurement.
{"formula": "SrLa2SnN", "space_group": "P4/mmm", "property": "optical response and colour of a metal", "method": {"name": "r²SCAN+rVV10", "program": "dft", "known_error": "In our tests on 21 metals, its reflectance near 633 nm missed the measured one by 4 percentage points in the median, but by 19 to 28 in copper, TiN and AuAl₂, and in an earlier test by 38 in VN."}, "notes": ["The spectrum is that of independent particles, without local fields or spin–orbit coupling. The free electrons' damping isn't calculated, but taken as 0.1 eV. The transitions between bands are smeared by 0.1 eV, and their lifetimes, which would smooth peaks and dips, are left out.", "A reflectance is a flat surface's at normal incidence, and the colour is that of its mirror reflection in daylight. They and ε are means over polarisations. The film is free-standing and has that mean ε, and the sunlight is AM1.5G. The sphere is far smaller than the wavelength, and a value for a range is a mean over photon energy.", "r²SCAN+rVV10 misplaces the f levels of La, so the transitions from or to them are unreliable.", "The lowest plasmon is taken as the first energy at which ε₁ rises through zero with an ε₂ under 2, or under 5 if that zero is sharp. The strongest peak of energy loss can lie far higher. Over 8 eV ε₁ often grazes zero, so the plasmon can be many eV wide, and another zero could have counted. Its energy hasn't been tested against measurement."], "values": {"unscreened_plasma_energy_of_free_electrons_eV": 3.23, "least_unscreened_plasma_energy_over_polarisations_eV": 2.99, "polarisation_of_plasmon_and_onset": "across c", "lowest_plasmon_eV": 11.23, "interband_onset_eV": null, "reflectance_percent": {"450 nm": 45, "550 nm": 38, "633 nm": 37, "650 nm": 37}, "permittivity_at_633_nm": {"ε1": 7.7, "ε2": 11}, "interband_ε2": {"0.5 eV": 17, "0.75 eV": 16, "1 eV": 10, "1.25 eV": 6.5, "1.5 eV": 8.5, "2 eV": 11, "3 eV": 12, "5 eV": 7.4}, "colour_CIELAB": {"L*": 68, "a*": 2, "b*": -7, "C*": 7}, "sunlight_absorbed_by_an_opaque_piece_percent": 58, "daylight_through_a_10_nm_film_percent": 36, "width_of_hyperbolic_range_eV": 0.0, "absorption_of_a_small_sphere_in_water_um2_per_um3": {"400 to 700 nm": 14, "700 to 1350 nm": 8.9}, "mean_interband_ε2_from_800_to_2500_nm": 11}, "structure": {"cell": {"a": 5.075, "c": 5.201}, "sites": [["Sr", "1a", 0, 0, 0], ["La", "2e", 0, 0.5, 0.5], ["Sn", "1c", 0.5, 0.5, 0], ["N", "1b", 0, 0, 0.5]], "relaxed_in": "r²SCAN+rVV10", "starting_structure": "a calculated one from the Alexandria database"}, "ground_state": {"method": "r²SCAN+rVV10", "program": "dft", "energy_above_hull_meV_per_atom": 24, "magnetic_order": "none"}, "notes_on_the_results": {"notes": ["The free electrons' plasma energy is 3.23 eV (3.3 across c and 3.0 along c). The plasmon is given for light polarised across c, where the crystal conducts best. That polarisation's ε₁ first rises through zero at 1.17 eV, but with an ε₂ of 7.2 that is too damped to count as a plasmon. The lowest zero that is sharp, or has little loss, is the plasmon at 11.23 eV. By axis, the lowest plasmons are: none under 8 eV (a zero at 1.17 eV is too damped) across c and 7.04 eV (a zero at 0.69 eV is too damped) along c.", "Up to 8 eV, the mean ε₂ of the transitions between bands has a local peak of 15 at 2.7 eV. For light polarised across c, the ε₂ of the transitions between bands is already over 1 at 0.3 eV, the lowest energy that is looked at, so no onset is given. A clear window, in which it stays under 1 just above the plasmon, is looked for only where the plasmon lies under 5 eV.", "At 633 nm, depending on the polarisation, it reflects 37% across c and 39% along c, a contrast of 2 points.", "Between 0.5 and 5 eV, a small sphere of it in water absorbs with its most prominent peak at 1.12 eV, where its cross-section for each volume is 13 μm² per μm³ and ε is −1.5 + 7.9i for the polarisation that absorbs most. By 5 eV that cross-section has risen further, to 62. The sphere's plasmon needs ε₁ near −3.5 and a small ε₂.", "From 4.09 eV to 5.17 eV, ε₁ is negative for one polarisation and positive for another, and that is the widest of several such stretches. But to count as hyperbolic it has to be larger in size than ε₂ in both, and no such range is 0.05 eV wide. Within that stretch it comes nearest at 4.69 eV, where ε is 2.1 + 6.6i across c and −2.4 + 7.8i along c."]}, "run_times": {"this_property": ["r²SCAN+rVV10 single point with independent-particle optics (5 atoms, 432 k-points, 97 bands, k·p interpolation between the k-points): 51 s on 4 vCPUs (AMD EPYC)."]}}